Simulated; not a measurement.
{"formula": "KLiY2Se4", "space_group": "Cmcm", "property": "spin–orbit splittings at the band edges", "method": {"name": "r²SCAN with spin–orbit coupling", "program": "dft", "known_error": "In our tests on 11 semiconductors with no atom heavier than tellurium, r²SCAN's split-off energies were typically 5% under the measured ones (in Carrier and Wei, arXiv:cond-mat/0403409), while its gaps are usually too narrow, and its spin splittings have had only one test against measurement (Sakano et al., arXiv:1205.3005)."}, "notes": ["The bands, and so the gap, were made self-consistent with spin–orbit coupling, with no atom moved.", "The crystal has an inversion, which with time reversal keeps every level twofold, so no band's spins are split.", "Coordinates of k are in the reciprocal axes of the conventional cell.", "The remaining notes are on the crystal's structure and ground state.", "The gap in r²SCAN+rVV10 is typically 20 to 30% too narrow, by our tests."], "caution": "Some of these results are doubtful; see the notes after them.", "structure": {"cell": {"a": 4.156, "b": 13.786, "c": 14.434}, "sites": [["K", "4c", 0, 0.11, 0.25], ["Li", "4c", 0, 0.8356, 0.25], ["Y", "8f", 0, 0.3658, 0.0624], ["Se", "4a", 0, 0, 0], ["Se", "4c", 0, 0.4314, 0.25], ["Se", "8f", 0, 0.2662, 0.6099]], "relaxed_in": "r²SCAN+rVV10", "starting_structure": "a calculated one from the Alexandria database"}, "values": {"r²SCAN_gap_without_the_coupling_eV": 1.88, "r²SCAN_gap_with_the_coupling_eV": 1.76, "valence_top_at": "Γ", "conduction_bottom_at": "zone-boundary point k = (0, 1, 0)", "valence_spin_splitting_meV": 0, "valence_spin_splitting_coefficient_α_eV_Å": 0, "conduction_spin_splitting_meV": 0, "conduction_spin_splitting_coefficient_α_eV_Å": 0}, "ground_state": {"method": "r²SCAN+rVV10", "program": "dft", "energy_above_hull_meV_per_atom": 26, "magnetic_order": "none"}, "notes_on_the_results": {"notes": ["Without the coupling, the valence edge at Γ has three levels within 123 meV. With it, the second pair of levels there lies 72 meV lower than the first, and the third 209 meV lower. The closest fit to one threefold level has a split-off energy of 144 meV. That doesn't count as a value, since without the coupling another level lies only 27 meV beyond them, and may be among those pairs.", "Without the coupling, the conduction edge isn't a threefold level that lies clear of the other bands, so it gets no split-off energy."]}, "run_times": {"this_property": ["r²SCAN single point, 2 runs (16 atoms): 13 s (24 k-points) and 36 s (96 k-points) on 4 vCPUs (Intel Xeon).", "r²SCAN single point with band energies (16 atoms, 24 k-points, bands at 60 k-points): 15 s on 16 vCPUs (Intel Xeon).", "r²SCAN single point with band energies (16 atoms, 24 k-points, bands at 25 k-points): 25 s on 4 vCPUs (Intel Xeon).", "r²SCAN+SOC single point with band energies (16 atoms, 24 k-points, with a search for the band edges over many further k-points): 26 s on 16 vCPUs (Intel Xeon).", "Together these used 16 vCPU-minutes."]}}